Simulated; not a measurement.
{"formula": "MgAl2Se4", "space_group": "I-42m", "property": "refractive index and optical absorption", "method": {"name": "r²SCAN+rVV10 by independent particles, moved to HSE06's gap, without excitons, local fields, phonons or spin–orbit coupling", "program": "dft", "known_error": "In our tests on 54 crystals with direct gaps over 1.2 eV, it missed the refractive index measured below the gap by 3% on average, while Abbe numbers were about a quarter too high, and absorption near the edge was often only half the measured."}, "notes": ["The onsets share the error of HSE06's gap. In our tests on 150 semiconductors to which it gave 1 to 4 eV, HSE06 missed the measured gap by 0.3 eV on average, and was up to about 1 eV too narrow in ionic ones.", "The remaining notes are on the crystal's structure and ground state.", "The gap in r²SCAN+rVV10 is typically 20 to 30% too narrow, by our tests."], "caution": "The crystal's structure or ground state is in some doubt; see the notes after the results.", "values": {"refractive_index_at_long_wavelengths": 2.28, "electronic_permittivity": 5.18, "refractive_index_at_589_nm": 2.38, "refractive_index_at_589_nm_by_polarisation": {"across c": 2.38, "along c": 2.36}, "birefringence_at_long_wavelengths": 0.015, "birefringence_at_589_nm": 0.022, "abbe_number": 17, "onset_of_direct_absorption_at_1_per_μm_eV": 3.27, "onset_above_band_gap_eV": 0.15, "onset_of_direct_absorption_at_10_per_μm_eV": 4.57, "direct_absorption_at_589_nm_per_μm": 0, "efficiency_of_an_ideal_solar_cell_0.5_μm_thick_by_direct_absorption_percent": 2.2}, "structure": {"cell": {"a": 5.442, "c": 11.75}, "sites": [["Mg", "2a", 0, 0, 0], ["Al", "4d", 0, 0.5, 0.25], ["Se", "8i", 0.231, 0.231, 0.3725]], "relaxed_in": "r²SCAN+rVV10", "starting_structure": "a calculated one from the Alexandria database"}, "ground_state": {"method": "r²SCAN+rVV10", "program": "dft", "energy_above_hull_meV_per_atom": 18, "magnetic_order": "none"}, "notes_on_the_results": {"notes": ["Every transition is moved up by 0.41 eV, which makes the least direct gap 3.19 eV, as in HSE06. The band gap in HSE06 is 3.12 eV, and without phonons nothing is absorbed between the two.", "The transition across r²SCAN+rVV10's least direct gap, at Γ, is allowed: its Kane energy 2|p|²/m is 4.43 eV, as a mean over polarisations (6.6 across c and 0.00 along c). That is summed over the 2 transitions within about 0.03 eV of the lowest.", "Some polarisation reaches 1 per μm at 3.23 eV, and at 3.60 eV all of them do, a spread of 0.37 eV. By axis, it is first reached at 3.23 eV across c and 3.60 eV along c.", "Up to 10 eV, the mean ε₂, smoothed by 0.1 eV, has peaks of 12 at 6.0 eV and 9.3 at 7.7 eV.", "Sunlight (AM1.5G) offers 1.3 mA/cm² above the band gap of 3.12 eV, of which a film 500 nm thick on a mirror, with no reflection at its front, absorbs 0.9 by direct transitions. With only the radiative loss of a perfect absorber with that gap, a film's efficiency would be 2.2%.", "The remaining notes are on the crystal's structure and ground state.", "The crystal lies 18 meV per atom above another structure of this formula, one built by analogy with a form of ZnAl₂Se₄, in space group I-4."]}, "run_times": {"this_property": ["HSE06 single point with band energies (7 atoms, 75 k-points, bands at 4 k-points): 15 s on 16 vCPUs (AMD EPYC).", "r²SCAN+rVV10 single point with independent-particle optics (7 atoms, 5×5×5 k-mesh, 73 bands, k·p interpolation between the k-points): 27 s on 4 vCPUs (AMD EPYC).", "r²SCAN+rVV10 single point with independent-particle optics (7 atoms, 5×5×5 k-mesh, 1 k-point for the optics, 15 empty bands): 16 s on 4 vCPUs (AMD EPYC).", "Together these used 6.9 vCPU-minutes."]}}